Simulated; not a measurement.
{"material": "NbNi₃ on ZnO(0001)", "family": "contacts to zinc oxide and gallium oxide", "design": {"semiconductor": "ZnO", "face": "(0001)", "contact": "NbNi3"}, "name": "NbNi₃ on ZnO(0001)", "semiconductor": "ZnO", "semiconductor_face": "(0001)", "contact": "NbNi3", "contact_structure": "relaxed from COD 1522733", "contact_space_group": "Pmmn", "spin": "none, so any magnetic order is left out", "terminating_element": null, "segregated_element": null, "method": "Periodic cells of alternating semiconductor and contact, each with two interfaces and its own orientation of the contact, which takes the strain. The learned potential PET-MAD chose each cell's endings and arrangement. Our DFT code then relaxed all but the semiconductor's middle in r²SCAN (PAW, 480 eV). A barrier joins r²SCAN's Fermi level to the bulk's HSE06 band edges through the electrostatic potential in that middle, with spin–orbit coupling in the valence edge. It is the named face's, and the interface energy is the mean of that face's and the opposite one's. The interface energy is against the bulk semiconductor and the strained contact, whose strain energy is the learned potential's, at the chemical potentials given, which are in the middle of any range that is left free, and against the pure element for any added atoms. That with no reservoir has each cell at the potentials that favour it least, of those that the two crystals allow. A relaxation has settled once its forces are under 0.12 eV/Å and the next step promises under 0.03 eV, or once they are under 0.35 eV/Å and two steps have gained under 0.03 eV.", "check_against_measurements": {"summary": "This method failed its comparison with measurements on such contacts. Against published electron barriers of 28 contacts on ZnO and β-Ga₂O₃, it was 0.57 eV off (root mean square), and 0.28 eV too low on average. The difference between two contacts was 0.75 eV off, which is worse than the 0.25 eV of predicting none, as it makes barriers vary with the metal far more than measured ones do. Compounds and interface energies are unchecked. That comparison came before the search was made to favour stoichiometric faces, and a rerun of most of its cases was still worse than predicting none. The calculated gaps of ZnO and β-Ga₂O₃ are only 2.50 and 4.19 eV, against a measured 3.35 (as quoted in Allen's thesis, University of Canterbury, 2008) and 4.88 (as quoted by Mock et al., Physical Review B 96, 245205, 2017), so hole barriers are probably too low. So these values are this method's, and aren't known to be a real contact's.", "properties": {}}, "notes": ["with one cell, the barrier is that of the arrangement found, and another search could give a different one", "on this polar face the barrier is rough, as the potential's slope in the semiconductor's middle is followed in a straight line to the face", "every interface is clean and at 0 K; the search lets the outer 3 to 4 Å of each crystal mix, which for a reactive metal can take up most or all of the contact, as that may be only 11 Å thick", "the search is short and can miss the lowest arrangement, and the barriers have no image lowering or band bending", "the k-mesh is shifted to leave out the zone's centre, so states at a band's very edge aren't sampled; a negative barrier means that the Fermi level lies in the band, and its size is rough", "VASP supplied the band edges' small steps from the k-mesh to the true extrema, and the spin–orbit shift", "in choosing the cells, any more or less O than a stoichiometric face has was priced at whichever end of the semiconductor's range of chemical potentials favours it least", "the search could add or remove outer atoms, so the element that meets the contact needn't be the one that usually ends this face"], "caution": "Some of these results are doubtful; see the notes after them.", "electron_barrier_eV": -0.38, "hole_barrier_eV": 2.88, "hse06_band_gap_eV": 2.5, "interface_energy_J_per_m2": 1.53, "interface_energy_with_no_reservoir_J_per_m2": 1.7, "values_are": "means over the cells", "cells_without_a_result": 0, "barrier_standard_error_eV": 0.27, "barrier_standard_error_is": "from the 0.27 eV by which such a contact's cells usually scatter", "chemical_potentials_against_the_elements_eV": {"Zn": -1.64, "O": -1.64, "Nb": -0.56, "Ni": -0.19}, "cells": [{"contact_face": "(111)", "contact_strains_percent": [5.2, -5.7], "area_angstrom2": 36.3, "formula": "Nb10Ni26O35Zn35", "electron_barrier_eV": -0.38, "hole_barrier_eV": 2.88, "interface_energy_J_per_m2": 1.53, "rough_electron_barrier_at_the_opposite_face_eV": -0.16, "k_mesh": [6, 6, 1], "largest_force_eV_per_angstrom": 0.087, "relaxation_settled": true, "thickest_mixed_layer_angstrom": 0.0, "contact_atoms": 36, "contact_atoms_over_3.6_angstrom_from_the_semiconductors": 23, "structure_from_the_learned_potential": {"lattice_angstrom": [[6.478, 0.0, 0.0], [-3.239, 5.61, 0.0], [0.324, -2.245, 35.116]], "species": ["Ni", "Nb", "Ni", "Ni", "Ni", "Ni", "Nb", "Ni", "Ni", "Nb", "O", "O", "O", "O", "Zn", "Zn", "Zn", "Zn", "O", "O", "O", "O", "Zn", "Zn", "Zn", "Zn", "O", "O", "O", "O", "Zn", "Zn", "Zn", "Zn", "O", "O", "O", "O", "Zn", "Zn", "Zn", "Zn", "O", "O", "O", "O", "Zn", "Zn", "Zn", "Zn", "O", "O", "O", "O", "Zn", "Zn", "Zn", "Zn", "O", "O", "O", "O", "Zn", "Zn", "Zn", "Zn", "Zn", "Zn", "O", "O", "Zn", "O", "O", "Zn", "Zn", "O", "Zn", "O", "O", "Zn", "Nb", "Ni", "Ni", "Nb", "Ni", "Ni", "Ni", "Ni", "Nb", "Ni", "Ni", "Nb", "Ni", "Ni", "Ni", "Ni", "Nb", "Ni", "Ni", "Nb", "Ni", "Ni", "Ni", "Ni", "Nb", "Ni"], "cartesian_positions_angstrom": [[4.683, 0.693, -14.987], [1.29, 3.661, -14.86], [2.419, 1.294, -14.424], [-1.08, 4.236, -14.115], [-0.046, 1.754, -13.74], [3.032, 4.748, -13.491], [4.208, 2.42, -12.925], [0.711, 5.394, -12.862], [1.765, 2.774, -12.502], [1.52, 0.288, -12.333], [4.731, 2.664, -10.902], [-0.134, 5.527, -10.874], [0.292, 0.014, -10.637], [1.615, 2.844, -10.572], [1.737, 4.769, -10.347], [-0.043, 1.904, -10.162], [3.159, 1.762, -10.038], [-1.558, 4.387, -9.922], [1.636, 4.73, -8.308], [-0.026, 1.889, -8.193], [3.231, 1.85, -8.123], [-1.594, 4.619, -8.05], [1.598, 2.868, -7.577], [6.471, 0.012, -7.538], [0.052, 5.58, -7.483], [4.851, 2.735, -7.411], [0.001, 0.006, -5.576], [4.854, 2.794, -5.487], [0.007, 5.607, -5.538], [1.614, 2.823, -5.601], [1.632, 4.675, -4.89], [3.207, 1.87, -4.892], [-1.624, 4.681, -4.894], [0.022, 1.868, -4.892], [1.619, 4.675, -2.929], [3.239, 1.87, -2.929], [-1.619, 4.675, -2.929], [0.0, 1.87, -2.929], [0.0, 0.0, -2.296], [4.858, 2.805, -2.296], [0.0, 5.61, -2.296], [1.619, 2.805, -2.296], [0.0, 0.0, -0.316], [4.858, 2.805, -0.316], [0.0, 5.61, -0.316], [1.619, 2.805, -0.316], [1.619, 4.675, 0.316], [3.239, 1.87, 0.316], [-1.619, 4.675, 0.316], [0.0, 1.87, 0.316], [1.619, 4.675, 2.296], [3.239, 1.87, 2.296], [-1.619, 4.675, 2.296], [0.0, 1.87, 2.296], [0.0, 0.0, 2.929], [4.858, 2.805, 2.929], [0.0, 5.61, 2.929], [1.619, 2.805, 2.929], [0.002, -0.002, 4.934], [4.844, 2.809, 4.949], [0.011, 5.585, 4.906], [1.615, 2.827, 4.917], [1.621, 4.681, 5.56], [3.205, 1.838, 5.47], [-1.608, 4.695, 5.526], [0.011, 1.872, 5.488], [0.061, 5.634, 8.351], [3.263, 5.654, 8.093], [3.152, 1.776, 7.456], [0.008, 1.897, 7.506], [4.779, 2.762, 7.824], [-1.585, 4.704, 7.555], [1.641, 4.693, 7.573], [1.63, 2.798, 8.145], [-1.352, 4.609, 10.169], [4.456, 2.783, 9.785], [1.602, 4.904, 10.643], [1.678, 2.904, 10.17], [0.119, 0.119, 10.174], [-0.615, 1.948, 10.803], [3.18, 2.41, 11.399], [-0.172, 5.633, 11.839], [0.903, 3.04, 12.238], [0.71, 0.284, 12.408], [-1.454, 3.568, 12.735], [4.895, 1.014, 12.974], [2.7, 4.069, 13.422], [2.445, 1.528, 13.714], [0.309, 4.719, 14.168], [0.167, 2.058, 14.327], [-2.031, 5.209, 14.81], [4.304, 2.582, 15.005], [5.396, 0.156, 15.346], [1.933, 3.185, 15.643], [2.961, 0.718, 16.125], [-0.491, 3.733, 16.41], [0.586, 1.321, 16.796], [3.688, 4.298, 16.98], [4.728, 1.824, 17.456], [1.349, 4.804, 17.632], [2.432, 2.389, 18.014], [-1.019, 5.405, 18.304], [0.011, 2.946, 18.785], [6.266, 0.349, 19.033], [4.121, 3.523, 19.429], [3.986, 0.895, 19.633]]}, "structure_relaxed_in_r2scan": {"lattice_angstrom": [[6.478, 0.0, 0.0], [-3.239, 5.61, 0.0], [0.298, -2.248, 35.148]], "species": ["Ni", "Nb", "Ni", "Ni", "Ni", "Ni", "Nb", "Ni", "Ni", "Nb", "O", "O", "O", "O", "Zn", "Zn", "Zn", "Zn", "O", "O", "O", "O", "Zn", "Zn", "Zn", "Zn", "O", "O", "O", "O", "Zn", "Zn", "Zn", "Zn", "O", "O", "O", "O", "Zn", "Zn", "Zn", "Zn", "O", "O", "O", "O", "Zn", "Zn", "Zn", "Zn", "O", "O", "O", "O", "Zn", "Zn", "Zn", "Zn", "O", "O", "O", "O", "Zn", "Zn", "Zn", "Zn", "Zn", "Zn", "O", "O", "Zn", "O", "O", "Zn", "Zn", "O", "Zn", "O", "O", "Zn", "Nb", "Ni", "Ni", "Nb", "Ni", "Ni", "Ni", "Ni", "Nb", "Ni", "Ni", "Nb", "Ni", "Ni", "Ni", "Ni", "Nb", "Ni", "Ni", "Nb", "Ni", "Ni", "Ni", "Ni", "Nb", "Ni"], "cartesian_positions_angstrom": [[4.711, 0.688, -15.007], [1.333, 3.652, -14.89], [2.46, 1.291, -14.449], [-1.066, 4.229, -14.117], [-0.028, 1.783, -13.769], [3.039, 4.779, -13.476], [4.186, 2.453, -12.915], [0.73, 5.362, -12.91], [1.765, 2.83, -12.508], [1.549, 0.302, -12.366], [4.727, 2.638, -10.882], [-0.159, 5.562, -10.855], [0.27, 0.008, -10.647], [1.594, 2.821, -10.55], [1.714, 4.759, -10.384], [-0.056, 1.88, -10.136], [3.146, 1.769, -10.01], [-1.576, 4.397, -9.947], [1.63, 4.726, -8.303], [-0.032, 1.883, -8.159], [3.224, 1.848, -8.088], [-1.598, 4.609, -8.057], [1.591, 2.871, -7.582], [6.47, -0.0, -7.548], [0.045, 5.571, -7.491], [4.847, 2.738, -7.408], [0.001, 0.0, -5.568], [4.852, 2.791, -5.47], [0.005, 5.602, -5.53], [1.611, 2.821, -5.588], [1.63, 4.675, -4.899], [3.204, 1.867, -4.903], [-1.626, 4.679, -4.903], [0.02, 1.864, -4.903], [1.619, 4.675, -2.929], [3.239, 1.87, -2.929], [-1.619, 4.675, -2.929], [0.0, 1.87, -2.929], [0.0, 0.0, -2.296], [4.858, 2.805, -2.296], [0.0, 5.61, -2.296], [1.619, 2.805, -2.296], [0.0, 0.0, -0.316], [4.858, 2.805, -0.316], [0.0, 5.61, -0.316], [1.619, 2.805, -0.316], [1.619, 4.675, 0.316], [3.239, 1.87, 0.316], [-1.619, 4.675, 0.316], [0.0, 1.87, 0.316], [1.619, 4.675, 2.296], [3.239, 1.87, 2.296], [-1.619, 4.675, 2.296], [0.0, 1.87, 2.296], [0.0, 0.0, 2.929], [4.858, 2.805, 2.929], [0.0, 5.61, 2.929], [1.619, 2.805, 2.929], [-0.008, -0.002, 4.916], [4.836, 2.793, 4.928], [0.011, 5.578, 4.893], [1.61, 2.818, 4.905], [1.618, 4.674, 5.575], [3.198, 1.83, 5.49], [-1.616, 4.685, 5.512], [0.006, 1.871, 5.508], [0.014, 5.576, 8.319], [3.267, 5.64, 8.108], [3.136, 1.753, 7.466], [-0.002, 1.891, 7.508], [4.759, 2.75, 7.854], [-1.611, 4.676, 7.499], [1.635, 4.675, 7.57], [1.621, 2.785, 8.182], [-1.34, 4.584, 10.27], [4.465, 2.786, 9.795], [1.651, 4.906, 10.706], [1.714, 2.911, 10.186], [0.12, 0.134, 10.13], [-0.622, 1.904, 10.815], [3.195, 2.426, 11.428], [-0.132, 5.653, 11.866], [0.882, 3.062, 12.213], [0.74, 0.317, 12.464], [-1.444, 3.587, 12.725], [4.92, 1.027, 13.007], [2.688, 4.083, 13.415], [2.44, 1.553, 13.755], [0.294, 4.742, 14.192], [0.176, 2.116, 14.349], [-2.046, 5.211, 14.817], [4.31, 2.59, 15.02], [5.406, 0.167, 15.365], [1.938, 3.211, 15.654], [2.965, 0.725, 16.141], [-0.48, 3.748, 16.418], [0.583, 1.346, 16.797], [3.708, 4.305, 16.987], [4.721, 1.824, 17.466], [1.371, 4.791, 17.654], [2.444, 2.378, 18.027], [-1.006, 5.402, 18.314], [0.003, 2.941, 18.805], [6.272, 0.364, 19.039], [4.119, 3.548, 19.442], [4.014, 0.899, 19.649]]}}], "notes_on_the_results": {"notes": ["at electron barriers under 0.37 eV the Fermi level is inside r²SCAN's own conduction band, whose electrons may hold the barrier up", "the search could add or remove atoms at the chemical potentials given, as if from a reservoir, and the interface energy includes what that gained; had the two crystals been their only source, with pure elements left over, the same cells would give 1.70 J/m², or less if those elements reacted in turn"]}, "run_times": ["structure search with the learned potential PET-MAD (106 atoms): 508 s on 16 vCPUs (AMD EPYC).", "r²SCAN relaxation in our DFT code (106 atoms): 95 s on 16 vCPUs (AMD EPYC).", "r²SCAN single point in our DFT code (106 atoms): 1,041 s on 16 vCPUs (Intel Xeon)."]}